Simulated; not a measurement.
{"formula": "Ag6Si2O7", "space_group": "P2_1", "property": "orbital make-up of the electronic states", "method": {"name": "r²SCAN, with Löwdin's projections of the states", "program": "our DFT code", "known_error": "In our tests on 61 crystals, our DFT code and VASP agreed within 0.05 eV on a centre and 1 point on a share nine times in ten, but another choice of orbitals often changes a share by 10 to 60% of itself, and typically moves a centre by 0.1 eV, or by 0.3 for an early metal's d and 0.7 for a metal's p."}, "notes": ["Our DFT code projects the states on free atoms' orbitals, made orthogonal by Löwdin's method, and our own script averages over energy, so counts and shares are approximate.", "A shell's centre is the mean energy of the middle 80% of its filled states, over all its element's atoms, and its marks are the means around their 10% and 90% points. Its count includes its share of the bonds, so a formally empty shell has one too.", "What a shell has below the lowest energy that is counted, as in the 2s bands of N, O and F, is left out, so its count can be short.", "Energies are from the valence-band top, and states are counted down to −12 eV. A shell may have gaps between its marks, so its centre is a mean and needn't be a level. Weight in a distant band can pull a mark far out, and the centre too.", "The shares of the highest filled and the lowest empty state are means over any states that are degenerate with them. Those within 0.3 eV can differ, since a flatter band nearby can outweigh that state.", "The remaining notes are on the crystal's structure and ground state.", "r²SCAN puts Cu's and Ag's filled d levels too high, so such a compound's gap is typically 0.8 to 1.5 eV too narrow, and can close."], "caution": "Some of these results are doubtful; see the notes after them.", "structure": {"cell": {"a": 5.327, "b": 9.839, "c": 15.815, "beta": 90.44}, "sites": [["Ag", "2a", 0.1747, -0.0139, 0.0748], ["Ag", "2a", 0.2729, 0.0109, 0.8037], ["Ag", "2a", 0.2738, 0.0311, 0.2929], ["Ag", "2a", 0.293, 0.24, 0.9835], ["Ag", "2a", 0.2656, 0.2949, 0.6606], ["Ag", "2a", 0.2908, 0.2762, 0.452], ["Ag", "2a", 0.2826, 0.0053, 0.5748], ["Ag", "2a", 0.2933, 0.292, 0.1888], ["Ag", "2a", 0.268, 0.4951, 0.3251], ["Ag", "2a", 0.2737, 0.7963, 0.9165], ["Ag", "2a", 0.2937, 0.8311, 0.4264], ["Ag", "2a", 0.3061, 0.5, 0.8243], ["Si", "2a", 0.2326, 0.7445, 0.6938], ["Si", "2a", 0.2475, 0.5428, 0.0647], ["Si", "2a", 0.2338, 0.5614, 0.5354], ["Si", "2a", 0.2843, 0.7555, 0.1995], ["O", "2a", 0.082, 0.8481, 0.2489], ["O", "2a", 0.1207, 0.4096, 0.5514], ["O", "2a", 0.1441, 0.3871, 0.0773], ["O", "2a", 0.1361, 0.6351, 0.1443], ["O", "2a", 0.139, 0.9029, 0.6857], ["O", "2a", 0.1167, 0.6786, 0.7788], ["O", "2a", 0.1236, 0.6621, 0.6106], ["O", "2a", 0.1331, 0.602, 0.9768], ["O", "2a", 0.137, 0.6204, 0.4453], ["O", "2a", 0.4589, 0.0571, 0.456], ["O", "2a", 0.4466, 0.0445, 0.9329], ["O", "2a", 0.459, 0.2358, 0.3093], ["O", "2a", 0.4415, 0.8457, 0.1297], ["O", "2a", 0.4764, 0.677, 0.2637]], "relaxed_in": "r²SCAN", "starting_structure": "a measured one from the Crystallography Open Database"}, "values": {"filled_shells": {"Ag 4d": {"electrons_per_atom": 9.8, "centre_eV": -2.73, "lower_mark_eV": -4.5, "upper_mark_eV": -1.3}, "Si 3p": {"electrons_per_atom": 0.9, "centre_eV": -5.5, "lower_mark_eV": -7.3, "upper_mark_eV": -2.1}, "O 2p": {"electrons_per_atom": 5.1, "centre_eV": -4.06, "lower_mark_eV": -6.7, "upper_mark_eV": -1.1}}, "shares_within_0.3_eV_of_the_valence_band_top_percent": {"Ag 4d": 50, "O 2p": 44, "Si 3p": 1, "the rest": 5}, "shares_within_0.3_eV_of_the_conduction_band_bottom_percent": {"Ag 4d": 24, "O 2p": 15, "the rest": 60}, "shares_of_the_highest_filled_state_percent": {"O 2p": 50, "Ag 4d": 47, "the rest": 3}, "shares_of_the_lowest_empty_state_percent": {"Ag 4d": 27, "O 2p": 12, "the rest": 60}}, "ground_state": {"method": "r²SCAN", "program": "our DFT code", "energy_above_hull_meV_per_atom": 20, "magnetic_order": "none"}, "notes_on_the_results": {"notes": ["The rest of the states lies in shells that aren't named, such as most elements' outer s, or in no orbital, as between the atoms. At the conduction-band bottom it is so large that the named shells are a poor description. Most metals' empty p shells aren't projected on, so their neighbours' counts and shares take in part of that weight.", "The remaining notes are on the crystal's structure and ground state.", "The crystal's relaxation moved far from the starting structure."]}, "run_times": {"this_property": ["Our DFT code, r²SCAN single point with density of states (60 atoms, 54 k-points, 264-point k-mesh for the density of states): 11 min on 16 vCPUs (AMD EPYC)."]}}